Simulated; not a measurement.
{"series": "The ions of ReSₙ, in the gas", "what_changes": "the number of S ligands, n", "about": "These values are gathered from the members' own records, and the series may have further members that aren't given here. A pair of members is compared in the methods that have both. The methods disagree on it if two put it in opposite orders, each by more than any stated margin, and it's otherwise too close to tell if one is within that margin. Signs are counted likewise. A percentage is null where the mean size is within the margin. Agreement between methods doesn't show that they're right.", "quantities": [{"quantity": "the vertical ionisation energy, in eV", "methods_and_checks": ["Single points in PySCF, in a triple-zeta basis with diffuse functions (quadruple zeta for CCSD(T)), on ωB97X-D3(BJ) structures, with a shared spin–orbit shift and, unless the value is vertical, zero-point energy. A member may never have been made. The check that follows covers only the members that are marked as within it. On 24 measured vertical ionisation energies of transition metals' compounds (d⁰ and d¹⁰ halides and oxides, metallocenes and two carbonyls), ωB97M-V is off by a mean of 0.22 eV (2.3%), which passes the limit of 5% that was set beforehand, as do its trends."], "members": [{"member": "ReS", "note": "In the reference determinant of B2GP-PLYP-D3(BJ), ReS⁺ at the neutral's structure is a mixture of spins (⟨S²⟩ is 6.61, against 6.00 for a pure quintet), which makes B2GP-PLYP-D3(BJ) less sure. The quartet of ReS lies too close to its sextet to be sure of its spin.", "ωB97M-V": 8.03, "PBE0-D3(BJ)": 8.07, "r²SCAN-D4": 8.11, "B2GP-PLYP-D3(BJ)": 8.17, "CCSD(T)": 7.98}, {"member": "ReS2", "note": "In the reference determinant of CCSD(T), ReS2⁺ at the neutral's structure is a mixture of spins (⟨S²⟩ is 2.33, against 2.00 for a pure triplet), which makes CCSD(T) and B2GP-PLYP-D3(BJ) less sure.", "ωB97M-V": 8.88, "PBE0-D3(BJ)": 8.82, "r²SCAN-D4": 8.75, "B2GP-PLYP-D3(BJ)": 9.05, "CCSD(T)": 8.69}, {"member": "ReS3", "note": "In ωB97M-V, ReS3⁺ at the neutral's structure is a mixture of spins (⟨S²⟩ is 1.12, against 0.00 for a pure singlet), and no energy is corrected for that. In the reference determinant of B2GP-PLYP-D3(BJ), ReS3 is a mixture of spins (⟨S²⟩ is 0.91, against 0.75 for a pure doublet), which makes B2GP-PLYP-D3(BJ) less sure.", "ωB97M-V": 9.4, "PBE0-D3(BJ)": 9.31, "r²SCAN-D4": 9.27, "B2GP-PLYP-D3(BJ)": 9.58, "CCSD(T)": 9.4}], "agreement": {"margin": 0.05, "all methods": {"on_each_member's_sign": {"agree": 3, "disagree": 0}, "on_each_pair's_order": {"agree": 3, "disagree": 0}}, "PBE0-D3(BJ) against ωB97M-V": {"on_each_member's_sign": {"agree": 3, "disagree": 0}, "on_each_pair's_order": {"agree": 3, "disagree": 0}, "mean_difference": -0.0367, "mean_absolute_difference_as_percent_of_the_mean_size": 0.7, "mean_absolute_difference_in_changes_between_members_as_percent_of_their_mean_size": 9.5}, "r²SCAN-D4 against ωB97M-V": {"on_each_member's_sign": {"agree": 3, "disagree": 0}, "on_each_pair's_order": {"agree": 3, "disagree": 0}, "mean_difference": -0.06, "mean_absolute_difference_as_percent_of_the_mean_size": 1.3, "mean_absolute_difference_in_changes_between_members_as_percent_of_their_mean_size": 15.3}, "B2GP-PLYP-D3(BJ) against ωB97M-V": {"on_each_member's_sign": {"agree": 3, "disagree": 0}, "on_each_pair's_order": {"agree": 3, "disagree": 0}, "mean_difference": 0.163, "mean_absolute_difference_as_percent_of_the_mean_size": 1.9, "mean_absolute_difference_in_changes_between_members_as_percent_of_their_mean_size": 2.9}, "CCSD(T) against ωB97M-V": {"on_each_member's_sign": {"agree": 3, "disagree": 0}, "on_each_pair's_order": {"agree": 3, "disagree": 0}, "mean_difference": -0.08, "mean_absolute_difference_as_percent_of_the_mean_size": 0.9, "mean_absolute_difference_in_changes_between_members_as_percent_of_their_mean_size": 13.9}}}, {"quantity": "the adiabatic ionisation energy, in eV", "methods_and_checks": ["Single points in PySCF, in a triple-zeta basis with diffuse functions (quadruple zeta for CCSD(T)), on ωB97X-D3(BJ) structures, with a shared spin–orbit shift and, unless the value is vertical, zero-point energy. A member may never have been made. Each ion has the lowest form that any start reached. Other isomers weren't searched for, and may lie lower. The check that follows covers only the members that are marked as within it. On 23 measured adiabatic ionisation energies of transition metals' compounds (small oxides, carbonyls, Cp compounds and three monofluorides), ωB97M-V is off by a mean of 0.22 eV (2.9%), which passes the limit of 5% that was set beforehand, as do its trends."], "members": [{"member": "ReS", "note": "The quartet of ReS lies too close to its sextet to be sure of its spin. In the reference determinant of B2GP-PLYP-D3(BJ), ReS⁺ is a mixture of spins (⟨S²⟩ is 6.52, against 6.00 for a pure quintet), which makes B2GP-PLYP-D3(BJ) less sure.", "ωB97M-V": 7.98, "PBE0-D3(BJ)": 8.02, "r²SCAN-D4": 8.06, "B2GP-PLYP-D3(BJ)": 8.1, "CCSD(T)": 7.94}, {"member": "ReS2", "note": "The methods disagree on the spin of ReS2⁺: the singlet is lower in B2GP-PLYP-D3(BJ), by up to 0.10 eV. The relaxed ReS2⁺ is taken as the triplet in every method. In the reference determinant of B2GP-PLYP-D3(BJ), ReS2⁺ is a mixture of spins (⟨S²⟩ is 2.22, against 2.00 for a pure triplet), which makes B2GP-PLYP-D3(BJ) less sure.", "ωB97M-V": 8.48, "PBE0-D3(BJ)": 8.45, "r²SCAN-D4": 8.38, "B2GP-PLYP-D3(BJ)": 8.21, "CCSD(T)": 8.33}, {"member": "ReS3", "note": "In the reference determinant of B2GP-PLYP-D3(BJ), ReS3 is a mixture of spins (⟨S²⟩ is 0.91, against 0.75 for a pure doublet), which makes B2GP-PLYP-D3(BJ) less sure.", "ωB97M-V": 9.24, "PBE0-D3(BJ)": 9.17, "r²SCAN-D4": 9.16, "B2GP-PLYP-D3(BJ)": 8.69, "CCSD(T)": 9.0}], "agreement": {"margin": 0.05, "all methods": {"on_each_member's_sign": {"agree": 3, "disagree": 0}, "on_each_pair's_order": {"agree": 3, "disagree": 0}}, "PBE0-D3(BJ) against ωB97M-V": {"on_each_member's_sign": {"agree": 3, "disagree": 0}, "on_each_pair's_order": {"agree": 3, "disagree": 0}, "mean_difference": -0.02, "mean_absolute_difference_as_percent_of_the_mean_size": 0.5, "mean_absolute_difference_in_changes_between_members_as_percent_of_their_mean_size": 8.7}, "r²SCAN-D4 against ωB97M-V": {"on_each_member's_sign": {"agree": 3, "disagree": 0}, "on_each_pair's_order": {"agree": 3, "disagree": 0}, "mean_difference": -0.0333, "mean_absolute_difference_as_percent_of_the_mean_size": 1.0, "mean_absolute_difference_in_changes_between_members_as_percent_of_their_mean_size": 14.3}, "B2GP-PLYP-D3(BJ) against ωB97M-V": {"on_each_member's_sign": {"agree": 3, "disagree": 0}, "on_each_pair's_order": {"agree": 3, "disagree": 0}, "mean_difference": -0.233, "mean_absolute_difference_as_percent_of_the_mean_size": 3.7, "mean_absolute_difference_in_changes_between_members_as_percent_of_their_mean_size": 53.2}, "CCSD(T) against ωB97M-V": {"on_each_member's_sign": {"agree": 3, "disagree": 0}, "on_each_pair's_order": {"agree": 3, "disagree": 0}, "mean_difference": -0.143, "mean_absolute_difference_as_percent_of_the_mean_size": 1.7, "mean_absolute_difference_in_changes_between_members_as_percent_of_their_mean_size": 15.9}}}, {"quantity": "the adiabatic electron affinity, in eV", "methods_and_checks": ["Single points in PySCF, in a triple-zeta basis with diffuse functions (quadruple zeta for CCSD(T)), on ωB97X-D3(BJ) structures, with a shared spin–orbit shift and, unless the value is vertical, zero-point energy. A member may never have been made. Each ion has the lowest form that any start reached. Other isomers weren't searched for, and may lie lower. The check that follows covers only the members that are marked as within it. On 36 measured adiabatic electron affinities of transition metals' compounds (mostly oxides and carbonyls, with only two halides), ωB97M-V is off by a mean of 0.20 eV (9.8%), which passes the limit of 12% that was set beforehand, as do its trends."], "members": [{"member": "ReS", "note": "The spin–orbit shift, which is only rough for a transition metal's ions, is 0.27 eV for this value. The quartet of ReS lies too close to its sextet to be sure of its spin.", "ωB97M-V": 2.29, "PBE0-D3(BJ)": 1.9, "r²SCAN-D4": 1.79, "B2GP-PLYP-D3(BJ)": 2.07, "CCSD(T)": 2.15}, {"member": "ReS2", "ωB97M-V": 2.79, "PBE0-D3(BJ)": 2.46, "r²SCAN-D4": 2.31, "B2GP-PLYP-D3(BJ)": 2.57, "CCSD(T)": 2.6}, {"member": "ReS3", "note": "In the reference determinant of B2GP-PLYP-D3(BJ), ReS3 is a mixture of spins (⟨S²⟩ is 0.91, against 0.75 for a pure doublet), which makes B2GP-PLYP-D3(BJ) less sure.", "ωB97M-V": 3.5, "PBE0-D3(BJ)": 3.31, "r²SCAN-D4": 3.22, "B2GP-PLYP-D3(BJ)": 3.45, "CCSD(T)": 3.43}], "agreement": {"margin": 0.05, "all methods": {"on_each_member's_sign": {"agree": 3, "disagree": 0}, "on_each_pair's_order": {"agree": 3, "disagree": 0}}, "PBE0-D3(BJ) against ωB97M-V": {"on_each_member's_sign": {"agree": 3, "disagree": 0}, "on_each_pair's_order": {"agree": 3, "disagree": 0}, "mean_difference": -0.303, "mean_absolute_difference_as_percent_of_the_mean_size": 10.6, "mean_absolute_difference_in_changes_between_members_as_percent_of_their_mean_size": 16.5}, "r²SCAN-D4 against ωB97M-V": {"on_each_member's_sign": {"agree": 3, "disagree": 0}, "on_each_pair's_order": {"agree": 3, "disagree": 0}, "mean_difference": -0.42, "mean_absolute_difference_as_percent_of_the_mean_size": 14.7, "mean_absolute_difference_in_changes_between_members_as_percent_of_their_mean_size": 18.2}, "B2GP-PLYP-D3(BJ) against ωB97M-V": {"on_each_member's_sign": {"agree": 3, "disagree": 0}, "on_each_pair's_order": {"agree": 3, "disagree": 0}, "mean_difference": -0.163, "mean_absolute_difference_as_percent_of_the_mean_size": 5.7, "mean_absolute_difference_in_changes_between_members_as_percent_of_their_mean_size": 14.0}, "CCSD(T) against ωB97M-V": {"on_each_member's_sign": {"agree": 3, "disagree": 0}, "on_each_pair's_order": {"agree": 3, "disagree": 0}, "mean_difference": -0.133, "mean_absolute_difference_as_percent_of_the_mean_size": 4.7, "mean_absolute_difference_in_changes_between_members_as_percent_of_their_mean_size": 9.9}}}, {"quantity": "the peak of the total cross section for ionisation by electrons, in Å²", "methods_and_checks": ["The binary-encounter-Bethe (BEB) model, on PySCF's Hartree–Fock orbitals with its threshold moved to DFT's ionisation energy, or on G₀W₀'s levels from ωB97X-D3(BJ). Both have core potentials beyond Ne. On 1 measured peak cross section of a transition metal's compound, BEB on Hartree–Fock's levels is off by 0.30 Å² (2.0%), but that is too few to judge."], "members": [{"member": "ReS", "note": "The quartet of ReS lies too close to its sextet to be sure of its spin.", "BEB on Hartree–Fock's levels": 9.9, "BEB on G₀W₀'s levels": 11.2}, {"member": "ReS2", "BEB on Hartree–Fock's levels": 11.7, "BEB on G₀W₀'s levels": 13.6}, {"member": "ReS3", "note": "In the reference determinant of B2GP-PLYP-D3(BJ), ReS3 is a mixture of spins (⟨S²⟩ is 0.91, against 0.75 for a pure doublet), which makes B2GP-PLYP-D3(BJ) less sure.", "BEB on Hartree–Fock's levels": 14.4, "BEB on G₀W₀'s levels": 16.9}], "agreement": {"BEB on G₀W₀'s levels against BEB on Hartree–Fock's levels": {"on_each_member's_sign": {"agree": 3, "disagree": 0}, "on_each_pair's_order": {"agree": 3, "disagree": 0}, "mean_difference": 1.9, "mean_absolute_difference_as_percent_of_the_mean_size": 15.8, "mean_absolute_difference_in_changes_between_members_as_percent_of_their_mean_size": 26.7}}}, {"quantity": "the mean static electronic polarisability, in Å³", "methods_and_checks": ["ωB97M-V without its VV10 term, in PySCF, with all electrons in x2c-TZVPPall and diffuse functions. The polarisability is the electronic part alone, from the dipole in small static fields. The check that follows covers only the members that are marked as within it. On 16 measured polarisabilities (of hydrides, halides, three metallocenes and OsO4), ωB97M-V is off by a mean of 0.31 Å³ (3.6%), which passes the limit of 6% that was set beforehand, as do its trends."], "members": [{"member": "ReS", "note": "The quartet of ReS lies too close to its sextet to be sure of its spin.", "ωB97M-V": 10.6}, {"member": "ReS2", "ωB97M-V": 13.2}, {"member": "ReS3", "note": "In the reference determinant of B2GP-PLYP-D3(BJ), ReS3 is a mixture of spins (⟨S²⟩ is 0.91, against 0.75 for a pure doublet), which makes B2GP-PLYP-D3(BJ) less sure.", "ωB97M-V": 15.8}]}]}